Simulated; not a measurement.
{"material": "amorphous SiO₂/largely crystalline HfO₂ with an oxide layer of 75% Ga and 25% W", "family": "dipole layers between amorphous silica and largely crystalline hafnia", "design": {"dopant": "W", "codopant": "Ga", "share": 75}, "added_cations_1e14_per_cm2": {"Ga": 5.44, "W": 1.81}, "method": "Learned potentials made this structure. NEP89 quenched the two films, and PET-MAD relaxed them, and then, with every mass set to 25 u, melted the middle of the stack at 5000 K, held it at 3200 K for 4.5 ps, cooled it to 1400 K in 9 ps and then to 100 K, and relaxed it. r²SCAN at 500 eV (PAW, Γ point, dipole correction) then relaxed it for up to 12 steps, towards 0.12 eV/Å. Atoms tagged 0 stayed where the potentials put them, and those tagged 2 moved as one body. The undoped stacks' and crystalline oxides' values were calculated beforehand in the DFT code, with the same PAW files. A threshold shift is the vacuum step of a blank, which is the same stack with a layer of HfO₂, less this stack's.", "check_against_measurements": "This method missed its check: for six elements, differences between mean shifts were 0.32 V off, where 0.25 was allowed and predicting no change gives 0.44. That supports a large change's direction, and not its size. The other quantities are unchecked. No measured shift was compared for Ga. No measured shift was compared for W.", "limits": "There is no silicon channel, gate metal or fixed charge, and the layer was put at the interface by hand. The potentials have no explicit long-range electrostatics. PET-MAD's energies favour large dipoles more than r²SCAN's do, so it probably exaggerates differences between layers. The slab's free faces can set its gap. The melt's height is fixed by an assumed volume for each oxide, which the added thickness mostly repeats.", "note": "This is one small glass. Its step scatters from glass to glass by 0.6 to 1.2 V, depending on the layer, so only the mean of many is a prediction. A state's shares are as the DFT code divides it among the atoms, and another division would give other shares.", "zero_of_the_shifts": "The blank only adds HfO₂ to HfO₂, which should shift nothing, yet its vacuum step lies 0.26 ± 0.05 V from that of the stack with no layer, for an unknown cause. So the zero of these shifts is unsure by about that much, and those from the blank were mostly more negative than the measured ones.", "threshold_shift_of_all_cells_V": {"mean": 0.185, "standard_error": 0.071, "cells": 127, "mean_from_the_stack_with_no_layer": 0.453}, "r2SCAN": {"vacuum_step_hafnia_less_silica_eV": -0.613, "slab_gap_eV": 3.725, "highest_filled_state_shares": {"O": 0.95, "Si": 0.0, "Hf": 0.05, "W": 0.0, "Ga": 0.0}, "lowest_empty_state_shares": {"O": 0.44, "Si": 0.01, "Hf": 0.01, "W": 0.52, "Ga": 0.02}, "threshold_shift_V": -1.027, "largest_force_left_eV_per_angstrom": 0.11, "dopants": {"Ga": {"effective_coordination_number": 4.07, "oxygen_bond_angstrom": 1.88, "share_of_its_oxygens_on_Si": 0.14, "share_of_its_oxygens_on_Hf": 0.71}, "W": {"effective_coordination_number": 4.21, "oxygen_bond_angstrom": 1.806, "share_of_its_oxygens_on_Si": 0.11, "share_of_its_oxygens_on_Hf": 0.56}}, "Si_O_Si_bridges": 45, "oxygens_on_one_Si": 6, "O_O_bonds": 0}, "HSE06_on_that_structure": {"vacuum_step_hafnia_less_silica_eV": -0.687, "slab_gap_eV": 4.858}, "structure_from_the_learned_potentials": {"cell_angstrom": [10.5, 10.5, 29.0], "elements": "O O Si O Si O Si O O O O Si O Si O O Si O O O O O O Si O O O O Si O O O Si Si Si O O Si O O Si O Si O O Si Si O O Si O Si Si O Si Si O O O O O O O O O O O Si O O Si Si O O Hf Hf O O O Hf Hf O O O O Hf Hf O Hf O Hf Hf O O O O O O O Hf Hf O O O O O O O O O Hf Hf O O O Hf Hf O O Hf O Hf O O O O Hf O Hf Hf O Hf Hf O O O O O Hf O Hf O O O O W O Ga O O O O Ga Ga O O O Ga O W O O O Ga O O Ga", "tags": "00001100111011010101000000110000100001011011001110101111010001100100101011122122111212212221211121221111211112211212122221222111222112221212122111111111111111111111111", "positions_angstrom": [[2.664, 7.051, 7.381], [5.564, 3.476, 7.852], [6.219, 0.589, 6.882], [2.446, 10.055, 8.792], [4.373, 4.035, 11.64], [8.141, 10.158, 10.289], [6.163, 3.412, 6.352], [1.375, 8.033, 5.348], [6.85, 9.015, 13.652], [6.705, 6.591, 9.967], [6.226, 5.526, 14.251], [8.824, 4.387, 7.17], [4.973, 5.533, 11.713], [5.825, 1.381, 12.277], [7.292, 1.156, 7.994], [0.945, 5.467, 10.689], [5.41, 6.345, 5.858], [4.08, 7.048, 9.746], [6.736, 7.254, 5.549], [0.231, 10.414, 10.005], [0.376, 8.959, 7.6], [8.032, 5.595, 7.85], [9.531, 3.603, 8.41], [0.558, 3.048, 8.432], [3.46, 4.846, 8.43], [6.916, 9.828, 6.148], [6.907, 1.376, 13.501], [5.222, 2.947, 12.584], [0.179, 8.973, 6.001], [4.008, 6.889, 5.164], [3.392, 2.081, 8.452], [5.607, 4.732, 5.534], [1.284, 3.977, 11.244], [7.649, 8.38, 6.34], [3.836, 6.4, 8.308], [9.908, 4.815, 6.029], [5.872, 1.86, 5.885], [9.465, 0.588, 10.712], [5.21, 6.528, 7.457], [1.094, 8.009, 9.981], [9.683, 2.489, 13.102], [7.77, 8.082, 7.95], [5.321, 6.828, 10.775], [9.309, 6.813, 9.684], [9.162, 8.438, 5.702], [3.307, 0.58, 7.83], [7.908, 6.792, 8.903], [9.681, 1.068, 12.228], [0.306, 3.472, 12.405], [0.934, 4.253, 5.924], [2.785, 3.984, 11.88], [4.21, 3.451, 8.716], [7.459, 1.038, 9.631], [4.891, 0.07, 12.57], [1.011, 9.356, 9.052], [5.337, 9.033, 12.976], [0.987, 2.714, 5.302], [4.704, 3.431, 10.215], [1.383, 4.032, 7.453], [1.86, 5.415, 5.29], [4.829, 0.07, 7.578], [1.165, 3.013, 9.932], [8.792, 1.912, 9.999], [2.594, 0.757, 6.375], [7.766, 3.491, 6.37], [10.051, 1.922, 14.549], [0.278, 0.039, 5.495], [2.464, 6.873, 5.761], [5.417, 8.185, 11.607], [0.528, 1.597, 7.684], [0.132, 6.851, 10.57], [1.073, 1.298, 6.154], [0.425, 1.851, 18.368], [2.715, 3.333, 19.508], [8.952, 5.33, 19.628], [2.572, 8.78, 23.415], [1.102, 8.783, 22.022], [5.331, 5.313, 18.188], [9.072, 8.791, 21.814], [2.574, 1.778, 23.414], [8.985, 8.671, 19.693], [9.82, 10.499, 20.161], [7.915, 3.516, 19.298], [1.426, 0.032, 23.836], [7.466, 3.63, 16.188], [2.573, 5.276, 23.412], [10.49, 3.53, 22.299], [6.642, 7.63, 16.364], [7.827, 5.282, 23.399], [3.871, 7.029, 23.785], [5.236, 7.031, 22.309], [4.16, 1.901, 19.659], [3.87, 0.03, 23.79], [8.376, 3.45, 13.224], [10.282, 3.519, 16.614], [5.101, 7.078, 20.1], [9.073, 1.781, 21.817], [7.761, 6.986, 19.824], [1.105, 5.279, 22.016], [5.234, 0.03, 22.312], [3.817, 5.237, 19.606], [10.296, 8.372, 14.57], [7.266, 9.164, 18.658], [2.616, 6.946, 19.99], [3.818, 8.784, 21.829], [4.448, 8.457, 17.846], [10.325, 7.079, 20.167], [5.121, 3.587, 20.251], [2.066, 9.142, 18.844], [6.348, 8.782, 22.016], [5.237, 3.53, 22.309], [1.195, 3.773, 18.164], [5.301, 2.458, 17.911], [6.35, 1.779, 22.022], [10.379, 3.676, 20.107], [10.492, 7.031, 22.298], [3.794, 8.686, 19.765], [9.123, 7.034, 23.767], [6.68, 0.029, 23.834], [7.825, 8.782, 23.401], [9.076, 5.283, 21.814], [6.339, 7.157, 18.259], [1.426, 3.531, 23.836], [9.122, 0.034, 23.778], [3.822, 1.778, 21.828], [4.803, 0.008, 20.215], [10.052, 1.46, 16.47], [1.628, 7.936, 16.611], [7.828, 1.78, 23.405], [10.488, 0.034, 22.302], [3.87, 3.526, 23.785], [2.839, 9.536, 16.97], [9.341, 1.916, 19.615], [6.35, 5.282, 22.015], [6.681, 3.534, 23.83], [1.429, 7.028, 23.83], [6.122, 0.403, 16.133], [9.121, 3.532, 23.77], [1.235, 7.118, 18.497], [3.822, 5.277, 21.829], [6.706, 3.659, 14.327], [1.104, 1.782, 22.02], [6.682, 7.033, 23.829], [2.424, 5.432, 18.066], [7.857, 5.583, 17.787], [4.065, 1.891, 16.429], [10.048, 7.089, 12.096], [6.59, 3.884, 17.957], [9.28, 5.775, 14.948], [3.504, 0.778, 18.01], [0.939, 10.499, 16.435], [3.504, 0.436, 15.519], [7.231, 10.466, 14.702], [8.978, 4.805, 16.508], [5.012, 2.87, 15.244], [6.248, 1.359, 10.698], [10.394, 5.472, 18.155], [7.339, 10.408, 17.36], [1.463, 6.142, 14.019], [10.38, 6.74, 13.884], [8.469, 1.273, 17.894], [2.618, 2.897, 16.675], [8.712, 10.214, 15.882], [5.898, 7.198, 14.828], [4.518, 8.197, 14.1], [9.902, 8.304, 17.935], [10.413, 8.968, 16.312]]}, "structure_after_r2SCAN": {"cell_angstrom": [10.5, 10.5, 29.0], "elements": "O O Si O Si O Si O O O O Si O Si O O Si O O O O O O Si O O O O Si O O O Si Si Si O O Si O O Si O Si O O Si Si O O Si O Si Si O Si Si O O O O O O O O O O O Si O O Si Si O O Hf Hf O O O Hf Hf O O O O Hf Hf O Hf O Hf Hf O O O O O O O Hf Hf O O O O O O O O O Hf Hf O O O Hf Hf O O Hf O Hf O O O O Hf O Hf Hf O Hf Hf O O O O O Hf O Hf O O O O W O Ga O O O O Ga Ga O O O Ga O W O O O Ga O O Ga", "tags": "00001100111011010101000000110000100001011011001110101111010001100100101011122122111212212221211121221111211112211212122221222111222112221212122111111111111111111111111", "positions_angstrom": [[2.664, 7.051, 7.381], [5.564, 3.476, 7.852], [6.219, 0.589, 6.882], [2.446, 10.055, 8.792], [4.436, 4.067, 11.632], [8.148, 10.161, 10.307], [6.163, 3.412, 6.352], [1.375, 8.033, 5.348], [6.99, 9.128, 13.642], [6.731, 6.62, 9.969], [6.498, 5.798, 14.199], [8.824, 4.387, 7.17], [5.022, 5.57, 11.715], [5.963, 1.492, 12.278], [7.292, 1.156, 7.994], [0.961, 5.437, 10.641], [5.41, 6.345, 5.858], [4.112, 7.062, 9.742], [6.736, 7.254, 5.549], [0.256, 10.298, 10.068], [0.376, 8.959, 7.6], [8.032, 5.595, 7.85], [9.531, 3.603, 8.41], [0.558, 3.048, 8.432], [3.46, 4.846, 8.43], [6.916, 9.828, 6.148], [7.076, 1.469, 13.458], [5.308, 3.02, 12.572], [0.179, 8.973, 6.001], [4.008, 6.889, 5.164], [3.392, 2.081, 8.452], [5.607, 4.732, 5.534], [1.351, 3.967, 11.211], [7.649, 8.38, 6.34], [3.836, 6.4, 8.308], [9.908, 4.815, 6.029], [5.872, 1.86, 5.885], [9.507, 0.542, 10.726], [5.21, 6.528, 7.457], [1.184, 7.931, 9.892], [9.704, 2.557, 13.023], [7.77, 8.082, 7.95], [5.354, 6.873, 10.787], [9.336, 6.816, 9.688], [9.162, 8.438, 5.702], [3.307, 0.58, 7.83], [7.931, 6.796, 8.908], [9.719, 1.09, 12.219], [0.412, 3.45, 12.381], [0.934, 4.253, 5.924], [2.844, 4.018, 11.848], [4.21, 3.451, 8.716], [7.526, 1.055, 9.621], [5.038, 0.165, 12.533], [1.038, 9.314, 9.046], [5.46, 9.14, 12.97], [0.987, 2.714, 5.302], [4.727, 3.45, 10.204], [1.383, 4.032, 7.453], [1.86, 5.415, 5.29], [4.829, 0.07, 7.578], [1.209, 2.994, 9.908], [8.922, 1.853, 9.927], [2.594, 0.757, 6.375], [7.766, 3.491, 6.37], [9.994, 2.108, 14.522], [0.278, 0.039, 5.495], [2.464, 6.873, 5.761], [5.476, 8.223, 11.633], [0.528, 1.597, 7.684], [0.187, 6.836, 10.532], [1.073, 1.298, 6.154], [0.732, 2.173, 18.306], [3.042, 3.66, 19.447], [9.296, 5.65, 19.579], [2.938, 9.132, 23.358], [1.468, 9.135, 21.964], [5.639, 5.637, 18.14], [9.439, 9.143, 21.757], [2.94, 2.13, 23.357], [9.305, 9.008, 19.647], [10.158, 10.83, 20.101], [8.249, 3.829, 19.252], [1.793, 0.383, 23.778], [7.759, 3.909, 16.129], [2.939, 5.628, 23.355], [10.856, 3.881, 22.242], [6.959, 7.927, 16.326], [8.193, 5.633, 23.342], [4.237, 7.381, 23.727], [5.602, 7.382, 22.252], [4.492, 2.238, 19.607], [4.236, 0.381, 23.732], [8.444, 3.583, 13.013], [10.608, 3.796, 16.517], [5.439, 7.431, 20.034], [9.439, 2.132, 21.76], [8.106, 7.296, 19.77], [1.471, 5.631, 21.959], [5.6, 0.382, 22.254], [4.135, 5.573, 19.561], [10.55, 8.607, 14.517], [7.561, 9.478, 18.654], [2.951, 7.292, 19.941], [4.185, 9.136, 21.771], [4.739, 8.782, 17.775], [10.662, 7.412, 20.103], [5.465, 3.922, 20.18], [2.383, 9.469, 18.781], [6.715, 9.133, 21.958], [5.603, 3.881, 22.251], [1.521, 4.09, 18.093], [5.618, 2.761, 17.852], [6.717, 2.13, 21.965], [10.721, 4.015, 20.045], [10.858, 7.382, 22.24], [4.121, 9.034, 19.703], [9.49, 7.385, 23.71], [7.046, 0.38, 23.776], [8.192, 9.134, 23.343], [9.443, 5.634, 21.756], [6.676, 7.471, 18.229], [1.792, 3.882, 23.778], [9.488, 0.385, 23.72], [4.189, 2.129, 21.771], [5.15, 0.353, 20.153], [10.288, 1.746, 16.44], [1.911, 8.248, 16.548], [8.194, 2.131, 23.347], [10.854, 0.385, 22.244], [4.237, 3.878, 23.727], [3.13, 9.834, 16.898], [9.678, 2.238, 19.571], [6.717, 5.633, 21.957], [7.048, 3.886, 23.772], [1.795, 7.38, 23.773], [6.362, 0.647, 16.122], [9.487, 3.884, 23.713], [1.555, 7.444, 18.452], [4.189, 5.628, 21.771], [6.94, 3.935, 14.298], [1.471, 2.133, 21.962], [7.048, 7.384, 23.771], [2.733, 5.761, 18.036], [8.16, 5.862, 17.742], [4.357, 2.177, 16.395], [10.209, 7.193, 12.064], [6.892, 4.196, 17.936], [9.504, 5.989, 14.876], [3.805, 1.088, 17.965], [1.184, 10.801, 16.353], [3.764, 0.748, 15.462], [7.427, 10.607, 14.688], [9.279, 5.06, 16.48], [5.284, 3.154, 15.194], [6.372, 1.487, 10.688], [10.702, 5.78, 18.064], [7.613, 10.704, 17.338], [1.688, 6.354, 13.989], [10.614, 6.963, 13.852], [8.758, 1.564, 17.868], [2.936, 3.225, 16.625], [8.929, 10.408, 15.872], [6.16, 7.455, 14.828], [4.672, 8.369, 14.156], [10.205, 8.619, 17.892], [10.67, 9.262, 16.247]]}, "run_times": ["melt and quench of 2 cells with the learned potential PET-MAD, 64 runs (167 atoms): 2,090 to 6,713 s each on 4 vCPUs (AMD EPYC, Intel Xeon).", "r²SCAN relaxation, 127 runs (167 atoms): 114 to 1,337 s each on 16 vCPUs (AMD EPYC, Intel Xeon).", "HSE06 single point, 4 runs (167 atoms): 432 to 1,443 s each on 16 vCPUs (AMD EPYC, Intel Xeon)."]}